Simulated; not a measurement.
{"formula": "BaIrZn2Ge", "space_group": "P4/mmm", "property": "orbital make-up of the electronic states", "method": {"name": "r²SCAN, with Löwdin's projections of the states", "program": "our DFT code", "known_error": "In our tests on 61 crystals, our DFT code and VASP agreed within 0.05 eV on a centre and 1 point on a share nine times in ten, but another choice of orbitals often changes a share by 10 to 60% of itself, and typically moves a centre by 0.1 eV, or by 0.3 for an early metal's d and 0.7 for a metal's p."}, "notes": ["Our DFT code projects the states on free atoms' orbitals, made orthogonal by Löwdin's method, and our own script averages over energy, so counts and shares are approximate.", "A shell's centre is the mean energy of the middle 80% of its filled states, over all its element's atoms, and its marks are the means around their 10% and 90% points. Its count includes its share of the bonds, so a formally empty shell has one too.", "In our tests against measurement (in arXiv:1505.05245 and arXiv:2007.11150), r²SCAN put the d states of Zn and Cd 1.6 to 3.2 eV too high.", "Energies are from the Fermi level, and states are counted down to −12 eV, or −17 for Ba 5p, Zn 3d, Ge 4s and Ge 4p. A shell may have gaps between its marks, so its centre is a mean and needn't be a level. Weight in a distant band can pull a mark far out, and the centre too.", "Densities of states are of both spins, and are converged to about 5%, except beside narrow peaks and in dips. Those at the Fermi level are averaged over about 0.1 eV, so beside a steep edge they take in its tail.", "The rest of the states lies in shells that aren't named, such as most elements' outer s, or in no orbital, as between the atoms. Most metals' empty p shells aren't projected on, so their neighbours' counts and shares take in part of that weight.", "The empty d shell of Ba is projected on for the shares, and not for the counts.", "The d shell of Ba is wide enough to take in part of the neighbours' states, so its weight at the Fermi level can be too high.", "These states are calculated without spin–orbit coupling, which would split Ba 5p and Ir 5d."], "structure": {"cell": {"a": 4.902, "c": 4.727}, "sites": [["Ba", "1a", 0, 0, 0], ["Ir", "1d", 0.5, 0.5, 0.5], ["Zn", "2e", 0, 0.5, 0.5], ["Ge", "1c", 0.5, 0.5, 0]], "relaxed_in": "r²SCAN", "starting_structure": "a calculated one from the Alexandria database"}, "values": {"filled_shells": {"Ba 5p": {"electrons_per_atom": 6.0, "centre_eV": -14.22, "lower_mark_eV": -14.3, "upper_mark_eV": -13.9}, "Ir 5d": {"electrons_per_atom": 8.4, "centre_eV": -3.58, "lower_mark_eV": -5.9, "upper_mark_eV": -2.2}, "Zn 3d": {"electrons_per_atom": 10.0, "centre_eV": -7.57, "lower_mark_eV": -7.8, "upper_mark_eV": -7.3}, "Ge 4s": {"electrons_per_atom": 1.6, "centre_eV": -9.23, "lower_mark_eV": -10.4, "upper_mark_eV": -5.3}, "Ge 4p": {"electrons_per_atom": 3.4, "centre_eV": -3.34, "lower_mark_eV": -6.3, "upper_mark_eV": -0.8}}, "states_at_the_fermi_level_per_eV_per_atom": 0.54, "mean_states_per_eV_per_atom_in_ranges_from_the_fermi_level": {"−1.5 to 0 eV": 0.26, "−0.3 to 0 eV": 0.51, "0 to 0.3 eV": 0.47, "0 to 1.5 eV": 0.47}, "shares_at_the_fermi_level_percent": {"Ba 5d": 45, "Ir 5d": 23, "Ge 4p": 17, "Zn 3d": 1, "the rest": 13}, "states_at_the_fermi_level_per_eV_per_atom_of_its_element": {"Ba 5d": 1.24, "Ir 5d": 0.63, "Zn 3d": 0.007, "Ge 4s": 0.013, "Ge 4p": 0.47}}, "ground_state": {"method": "r²SCAN", "program": "our DFT code", "energy_above_hull_meV_per_atom": 71, "magnetic_order": "none"}, "notes_on_the_results": {"notes": ["Within 1.5 eV of the Fermi level the density of states, per eV and atom and averaged over about 0.1 eV, is highest (0.67) at the upper end of that range. Within 1.5 eV of the Fermi level it is lowest (0.15) at −0.95 eV."]}, "run_times": {"this_property": ["Our DFT code, r²SCAN single point with density of states, 2 runs (5 atoms, 392 k-points, 14×14×14 k-mesh for the density of states): 30 s each on 4 vCPUs (AMD EPYC).", "Of these, the runs added for the analysis of the shells (methods run: r²SCAN) used 2.0 vCPU-minutes.", "Of these, the runs added for the analysis of the Fermi level (methods run: r²SCAN) used 2.0 vCPU-minutes.", "A calculation may also rest on runs that weren't added for it."]}}